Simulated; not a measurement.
{"material": "ZrO2 with Ba on 6.25% of the cation sites and compensating vacancies on 3.12% of the O sites, as a (001) film at -2% biaxial strain", "series": ["ZrO2 with n Ba on cation sites and n anion vacancies, in a cell of 32 formula units, as a (001) film at -2% strain: the number n changes", "Fluorite oxides with 2 Ba on cation sites and 2 anion vacancies, in a cell of 32 formula units, as a (001) film at -2% strain: the host changes", "ZrO2 with 2 X on cation sites and 2 anion vacancies, in a cell of 32 formula units, as a (001) film at -2% strain: the element X changes", "ZrO2 with 2 Ba on cation sites and 2 anion vacancies, in a cell of 32 formula units, as a (001) film: the strain changes"], "method": "Plane-wave PAW DFT in our DFT code, with static nuclei, in a neutral periodic cell of 32 formula units, Zr30Ba2O62. Structures were searched with the learned potential PET-MAD, which also proposed the steps, and relaxed on r²SCAN+rVV10's forces at the k-point (¼, ¼, ¼). Values in r²SCAN, PBEsol and LDA are each relaxed again in that functional, on its own lattice, and HSE06's are single points on the r²SCAN+rVV10 structures. Energies, gaps and charges are taken on four k-points that include Γ, after a search for lower electronic states, which also tries spin in the main method, and in the others if the gap is narrow. A gap is between the last filled and the first empty level there, a defect's included. The smooth cutoff is centred at 570 eV, or 510 eV in HSE06. The film is a bulk cell with no surfaces, whose plane is held at this strain from the same composition's stress-free polar phase (positive is tensile). It can stretch and shear out of that plane. The polar phase's long axis is a, its polar and spacer layers alternate along b, and its polar axis is c. Space groups are those of the pure oxides. Each phase was tested for a plateau by relaxing its atoms further, towards 0.001 eV/Å, and then its cell if they moved, and any fall of over 0.5 meV per formula unit was kept. The cations are in one fixed quasi-random arrangement. Coordinations are Hoppe's effective ones, with their weighted bond lengths. PET-MAD tried each compensating vacancy or guest anion on each site in turn, separately in each stress-free phase. With several such vacancies that reaches only a few of their arrangements, so a phase's lowest one may lie several to tens of meV per formula unit under the one that is given. The search for the tetragonal phase leans against forms in which Hf and Zr lose their eighth bond, and of two searches for a sevenfold phase, one that keeps it whole is preferred to one that half collapses. Each rival phase is clamped to the same plane, in the lowest of the orientations that fit it best. The polar phase has the film's named orientation, and is listed again in its own lowest one, which is the fair match for its rivals. Lattices are in the first one's axes. The orientations that are tried follow the pure phase's shape and symmetry, so with dopants or vacancies an untried one can lie lower. The other methods keep the main one's orientations, which needn't be their lowest, as the functionals differ in how far they favour a denser one. A phase that wasn't found may last in an orientation that fits less well. Two cells' levels are lined up by the mean electrostatic potential at their O atoms. There is no vibrational, surface or interface energy.", "known_errors": ["The checks against measurements give mean differences, for r²SCAN+rVV10 unless another method is named. Our marks were set beforehand. A value's is in brackets, and changes between compositions or stresses have to be within 50% of their size, with 80% going the right way.", "The polar phase's lattice constants, against measured ones of HfO2 with Ce, Y or Zr and of ZrO2: 0.6% off on 16 values (mark 1%). This met our marks.", "The HSE06 gap, against a film of Hf0.5Zr0.5O2: 6% too high on 1 value (mark 10%). This met our marks.", "The tetragonal phase's energy over the monoclinic's at 0 K, against the heats of that change in hot HfO2 and ZrO2: 28% too high on 2 values (mark 30%); the change is 98% off. This missed our marks.", "Whether the dopants with which one lab found a high remanent polarisation (Y, La, Sr, Ba, Nd, Sm and Er) favour polar over monoclinic HfO2, at 6.25%, more than those with a low one (Al, Ga, In, Mg, Co and Ni): 42 of 42 pairs go the right way. This met our marks. The order within either group wasn't tested.", "Which way HfO2's phases move with more Y, Sr, Ba, Mg or Ce, against experiment: 5 of 6 go the right way. This met our marks. The wrong one is Mg's.", "Other dopants weren't checked, nor the effects of vacancies or strain.", "VASP's r²SCAN+rVV10 differs by 6% on 23 energies (of 36 meV per formula unit on average).", "In undoped crystals, on 33 energies (of 47 meV per formula unit on average), the differences from the RPA are 6% for r²SCAN+rVV10, 33% for r²SCAN, 13% for PBEsol, 35% for LDA and 50% for HSE06.", "A doped cell's stress-free phases are searched twice, the second time harder. So a lower form may remain.", "Another quasi-random arrangement of the dopants changed 84 energies between phases by 24% on average, and 28 meV per formula unit at most."], "doubts": ["Some of these results are doubtful; see the notes after them."], "energy_over_the_polar_phase_meV_per_formula_unit": {"monoclinic (P2₁/c)": {"r²SCAN+rVV10": -5.6, "r²SCAN": -17.0, "PBEsol": -17.6, "LDA": -5.8, "HSE06": -23.4, "methods_agree_on_the_sign": "yes"}, "antipolar orthorhombic (Pbca)": {"r²SCAN+rVV10": -49.8, "r²SCAN": -46.0, "PBEsol": -45.8, "LDA": -48.6, "HSE06": -44.2, "methods_agree_on_the_sign": "yes"}, "tetragonal (P4₂/nmc)": {"r²SCAN+rVV10": -3.4, "r²SCAN": -5.1, "PBEsol": -8.0, "LDA": -18.6, "HSE06": -9.7, "methods_agree_on_the_sign": "yes"}, "best-oriented polar": {"r²SCAN+rVV10": -21.9, "r²SCAN": -21.0, "PBEsol": -21.4, "LDA": -22.6, "HSE06": -20.9, "methods_agree_on_the_sign": "yes"}}, "lowest_of_these": {"r²SCAN+rVV10": "antipolar", "r²SCAN": "antipolar", "PBEsol": "antipolar", "LDA": "antipolar", "HSE06": "antipolar"}, "changes": {"from": "ZrO2 with Ba on 6.25% of the cation sites and compensating vacancies on 3.12% of the O sites, as a (001) film at 0% biaxial strain", "the monoclinic (P2₁/c) phase's energy over that of the polar phase in the film's named orientation, in meV per formula unit": {"r²SCAN+rVV10": 3.4, "r²SCAN": 2.7, "PBEsol": 4.9, "LDA": 6.1, "HSE06": 4.1, "methods_agree_on_the_sign": "yes"}, "the antipolar orthorhombic (Pbca) phase's energy over that of the polar phase in the film's named orientation, in meV per formula unit": {"r²SCAN+rVV10": -28.6, "r²SCAN": -27.2, "PBEsol": -27.3, "LDA": -29.3, "HSE06": -26.8, "methods_agree_on_the_sign": "yes"}, "the tetragonal (P4₂/nmc) phase's energy over that of the polar phase in the film's named orientation, in meV per formula unit": {"methods_agree_on_the_sign": "yes among these, but there is no value in LDA", "note": "In the other case the tetragonal cell has lost many of its eighth bonds. Its record lists a further doubt on this."}, "the best-oriented polar phase's energy over that of the polar phase in the film's named orientation, in meV per formula unit": {"r²SCAN+rVV10": -21.9, "r²SCAN": -21.0, "PBEsol": -21.4, "LDA": -22.6, "HSE06": -20.9, "methods_agree_on_the_sign": "yes"}, "the polar phase's gap, in eV": {"r²SCAN+rVV10": 0.0, "r²SCAN": 0.01, "PBEsol": 0.01, "LDA": 0.02, "HSE06": 0.03, "methods_agree_on_the_sign": "too close to tell"}, "the polar phase's last filled and first empty levels, in eV": {"HSE06": [0.08, 0.1]}}, "phases": {"polar orthorhombic (Pca2₁)": {"search": "PET-MAD relaxed 17 starts, of which 17 kept this phase, and r²SCAN+rVV10 refined 1.", "r²SCAN+rVV10": {"a_b_c_A": [5.209, 4.955, 5.212], "angles_deg": [90.2, 90.0, 90.0], "volume_per_cation_site_A3": 33.63, "by_element": {"Ba": {"coordination": 6.7, "bond_A": 2.597, "bader_charge_e": 1.53}, "Zr": {"coordination": 6.5, "bond_A": 2.126, "bader_charge_e": 2.67}, "O": {"coordination": 3.2, "bond_A": 2.126, "bader_charge_e": -1.34}}, "mean_anion_shifts_from_fluorite_A": {"tetragonal_along_a": 0.348, "polar_along_c": 0.319, "antipolar_along_c": 0.324}, "mean_stress_in_the_plane_GPa": -8.2, "rms_shift_from_the_pure_phase_A": 0.2}, "r²SCAN": {"a_b_c_A": [5.224, 4.971, 5.226], "angles_deg": [90.2, 90.0, 90.0]}, "PBEsol": {"a_b_c_A": [5.193, 4.948, 5.202], "angles_deg": [90.2, 90.1, 90.0]}, "LDA": {"a_b_c_A": [5.149, 4.911, 5.161], "angles_deg": [90.2, 90.1, 90.0]}, "gap_eV": {"r²SCAN+rVV10": 4.15, "r²SCAN": 4.19, "PBEsol": 3.65, "LDA": 3.64, "HSE06": 5.24}, "lowest_sites_found": [{"what": "anion vacancy", "bonded_sites": ["Ba", "Zr", "Zr"], "nearest_dopant_A": 2.0, "nearest_vacancy_A": 6.9}, {"what": "anion vacancy", "bonded_sites": ["Ba", "Zr", "Zr"], "nearest_dopant_A": 2.0, "nearest_vacancy_A": 6.9}]}, "monoclinic (P2₁/c)": {"search": "PET-MAD relaxed 18 starts, of which 18 kept this phase, and r²SCAN+rVV10 refined 2.", "r²SCAN+rVV10": {"a_b_c_A": [5.209, 4.955, 5.373], "angles_deg": [97.1, 90.0, 90.0], "volume_per_cation_site_A3": 34.4, "by_element": {"Ba": {"coordination": 5.9, "bond_A": 2.572, "bader_charge_e": 1.53}, "Zr": {"coordination": 6.4, "bond_A": 2.121, "bader_charge_e": 2.66}, "O": {"coordination": 3.2, "bond_A": 2.122, "bader_charge_e": -1.34}}, "mean_stress_in_the_plane_GPa": -8.0}, "r²SCAN": {"a_b_c_A": [5.224, 4.971, 5.407], "angles_deg": [97.4, 90.0, 90.0]}, "PBEsol": {"a_b_c_A": [5.193, 4.948, 5.381], "angles_deg": [97.5, 90.0, 90.0]}, "LDA": {"a_b_c_A": [5.149, 4.911, 5.328], "angles_deg": [97.4, 90.0, 90.0]}, "gap_eV": {"r²SCAN+rVV10": 4.24, "r²SCAN": 4.25, "PBEsol": 3.71, "LDA": 3.7, "HSE06": 5.33}, "last_filled_and_first_empty_levels'_shifts_from_the_polar_phase_eV": {"HSE06": [-0.13, -0.05]}, "lowest_sites_found": [{"what": "anion vacancy", "bonded_sites": ["Ba", "Zr", "Zr"], "nearest_dopant_A": 2.0, "nearest_vacancy_A": 7.4}, {"what": "anion vacancy", "bonded_sites": ["Ba", "Zr", "Zr"], "nearest_dopant_A": 2.0, "nearest_vacancy_A": 7.4}]}, "antipolar orthorhombic (Pbca)": {"search": "PET-MAD relaxed 18 starts, of which 18 kept this phase, and r²SCAN+rVV10 refined 1.", "r²SCAN+rVV10": {"a_b_c_A": [5.209, 4.955, 5.316], "angles_deg": [90.0, 89.5, 90.0], "volume_per_cation_site_A3": 34.3, "by_element": {"Ba": {"coordination": 7.1, "bond_A": 2.644, "bader_charge_e": 1.54}, "Zr": {"coordination": 6.5, "bond_A": 2.14, "bader_charge_e": 2.67}, "O": {"coordination": 3.2, "bond_A": 2.14, "bader_charge_e": -1.34}}, "mean_stress_in_the_plane_GPa": -0.2}, "r²SCAN": {"a_b_c_A": [5.224, 4.971, 5.33], "angles_deg": [90.0, 89.4, 90.0]}, "PBEsol": {"a_b_c_A": [5.193, 4.948, 5.303], "angles_deg": [90.0, 89.5, 90.0]}, "LDA": {"a_b_c_A": [5.149, 4.911, 5.261], "angles_deg": [90.0, 89.6, 90.0]}, "gap_eV": {"r²SCAN+rVV10": 4.18, "r²SCAN": 4.21, "PBEsol": 3.67, "LDA": 3.65, "HSE06": 5.29}, "last_filled_and_first_empty_levels'_shifts_from_the_polar_phase_eV": {"HSE06": [-0.19, -0.14]}, "lowest_sites_found": [{"what": "anion vacancy", "bonded_sites": ["Ba", "Zr", "Zr"], "nearest_dopant_A": 2.0, "nearest_vacancy_A": 6.5}, {"what": "anion vacancy", "bonded_sites": ["Ba", "Zr", "Zr"], "nearest_dopant_A": 2.0, "nearest_vacancy_A": 6.5}]}, "tetragonal (P4₂/nmc)": {"search": "PET-MAD relaxed 26 starts, of which 26 kept this phase, and r²SCAN+rVV10 refined 4.", "r²SCAN+rVV10": {"a_b_c_A": [5.209, 4.955, 5.279], "angles_deg": [90.3, 90.8, 90.0], "volume_per_cation_site_A3": 34.06, "by_element": {"Ba": {"coordination": 8.3, "bond_A": 2.65, "bader_charge_e": 1.55}, "Zr": {"coordination": 6.5, "bond_A": 2.134, "bader_charge_e": 2.68}, "O": {"coordination": 3.2, "bond_A": 2.139, "bader_charge_e": -1.35}}, "mean_stress_in_the_plane_GPa": -5.0, "rms_shift_from_the_pure_phase_A": 0.36, "share_of_Hf_and_Zr_with_eight_bonds_of_those_that_vacancies_allow": 0.49}, "r²SCAN": {"a_b_c_A": [5.224, 4.971, 5.307], "angles_deg": [90.5, 90.5, 90.0]}, "PBEsol": {"a_b_c_A": [5.193, 4.948, 5.259], "angles_deg": [90.4, 90.9, 90.0]}, "LDA": {"a_b_c_A": [5.149, 4.911, 5.18], "angles_deg": [89.8, 90.5, 90.0]}, "gap_eV": {"r²SCAN+rVV10": 4.2, "r²SCAN": 4.24, "PBEsol": 3.71, "LDA": 3.64, "HSE06": 5.33}, "last_filled_and_first_empty_levels'_shifts_from_the_polar_phase_eV": {"HSE06": [0.02, 0.11]}, "lowest_sites_found": [{"what": "anion vacancy", "bonded_sites": ["Ba", "Zr", "Zr", "Zr"], "nearest_dopant_A": 2.1, "nearest_vacancy_A": 5.6}, {"what": "anion vacancy", "bonded_sites": ["Zr", "Zr", "Zr", "Zr"], "nearest_dopant_A": 4.2, "nearest_vacancy_A": 5.6}]}, "best-oriented polar": {"search": "PET-MAD relaxed 17 starts, of which 17 kept this phase, and r²SCAN+rVV10 refined 1.", "r²SCAN+rVV10": {"a_b_c_A": [5.209, 4.955, 5.336], "volume_per_cation_site_A3": 34.43, "by_element": {"Ba": {"coordination": 6.7, "bond_A": 2.617, "bader_charge_e": 1.54}, "Zr": {"coordination": 6.5, "bond_A": 2.138, "bader_charge_e": 2.67}, "O": {"coordination": 3.2, "bond_A": 2.138, "bader_charge_e": -1.34}}, "mean_stress_in_the_plane_GPa": -0.9}, "r²SCAN": {"a_b_c_A": [5.224, 4.971, 5.351]}, "PBEsol": {"a_b_c_A": [5.193, 4.948, 5.321]}, "LDA": {"a_b_c_A": [5.149, 4.911, 5.276]}, "gap_eV": {"r²SCAN+rVV10": 4.2, "r²SCAN": 4.22, "PBEsol": 3.68, "LDA": 3.66, "HSE06": 5.27}, "last_filled_and_first_empty_levels'_shifts_from_the_polar_phase_eV": {"HSE06": [-0.08, -0.05]}}, "non-polar orthorhombic (Pbcn)": {"not_found": "It wasn't found without stress, so it wasn't tried as a film."}}, "r²SCAN+rVV10_structure_of_the_polar_phase": {"cell_A": [[10.418, 0.0, 0.0], [0.0, 9.909, 0.0], [-0.007, -0.038, 10.425]], "fractional_positions": {"Ba": "0.9939 0.9621 0.9956; 0.2568 0.4633 0.2442", "Zr": "0.0200 0.0140 0.4933; 0.9801 0.2450 0.2459; 0.9813 0.2449 0.7500; 0.0122 0.5224 0.0014; 0.0182 0.5124 0.5009; 0.9892 0.7399 0.2610; 0.9877 0.7360 0.7309; 0.2341 0.0231 0.2562; 0.2346 0.0097 0.7458; 0.2549 0.2334 0.9807; 0.2674 0.2405 0.5109; 0.2318 0.5128 0.7474; 0.2691 0.7455 0.9975; 0.2693 0.7432 0.4978; 0.5147 0.0159 0.0042; 0.5196 0.0110 0.5030; 0.5034 0.2359 0.2611; 0.4864 0.2438 0.7540; 0.5079 0.5115 0.9961; 0.5155 0.5165 0.4992; 0.4797 0.7472 0.2513; 0.4841 0.7438 0.7496; 0.7418 0.0128 0.2477; 0.7354 0.0152 0.7472; 0.7654 0.2461 0.9998; 0.7712 0.2446 0.5014; 0.7320 0.5132 0.2548; 0.7334 0.5124 0.7542; 0.7445 0.7369 0.0132; 0.7642 0.7449 0.5038", "O": "0.1413 0.1653 0.1318; 0.1258 0.1691 0.3762; 0.1274 0.1494 0.6232; 0.1219 0.1563 0.8641; 0.0374 0.4200 0.1750; 0.1882 0.4194 0.4840; 0.0570 0.4257 0.7008; 0.1874 0.4234 0.9524; 0.1103 0.6878 0.1101; 0.1210 0.6488 0.3783; 0.1323 0.6531 0.6215; 0.1165 0.6562 0.8681; 0.0601 0.9305 0.2476; 0.1976 0.9291 0.4554; 0.0604 0.9178 0.6972; 0.2095 0.9142 0.9213; 0.3833 0.1393 0.1264; 0.3764 0.1098 0.3748; 0.3856 0.1083 0.6256; 0.3724 0.1019 0.8722; 0.4279 0.3469 0.4253; 0.3127 0.3341 0.7006; 0.4292 0.3402 0.9358; 0.3875 0.6249 0.1153; 0.3793 0.6165 0.3809; 0.3800 0.6043 0.6254; 0.3665 0.6078 0.8708; 0.3188 0.8599 0.1761; 0.4359 0.8489 0.4283; 0.3201 0.8400 0.6801; 0.4521 0.8411 0.9320; 0.6336 0.1467 0.1272; 0.6272 0.1449 0.3792; 0.6329 0.1531 0.6265; 0.6150 0.1466 0.8796; 0.5348 0.4147 0.1826; 0.6775 0.4100 0.4293; 0.5652 0.4174 0.6868; 0.6812 0.4181 0.9338; 0.6248 0.6417 0.1316; 0.6199 0.6527 0.3774; 0.6320 0.6486 0.6282; 0.6152 0.6477 0.8768; 0.5738 0.9117 0.1781; 0.6899 0.9141 0.4308; 0.5683 0.9137 0.6795; 0.7084 0.9186 0.9364; 0.8751 0.1180 0.1286; 0.8729 0.1059 0.3756; 0.8823 0.1057 0.6208; 0.8581 0.1251 0.8642; 0.7967 0.3403 0.1877; 0.9334 0.3454 0.4295; 0.8131 0.3452 0.6765; 0.9244 0.3586 0.9252; 0.8688 0.6060 0.1251; 0.8662 0.6090 0.3746; 0.8779 0.6008 0.6243; 0.8703 0.6480 0.8810; 0.8268 0.8461 0.1742; 0.9403 0.8317 0.4586; 0.8157 0.8409 0.6900"}}, "notes_on_the_results": {"doubts": ["The cell that is listed as tetragonal is so only on average. It has distorted with the cell's own period, and only 49% of the Hf and Zr that could have eight bonds keep them. An undistorted tetragonal phase would lie higher."]}, "run_times": ["one phase's search with PET-MAD, and its r²SCAN+rVV10 relaxations in our DFT code, 5 runs (94 atoms): 1,026 to 2,397 s each on 4 vCPUs (AMD EPYC).", "one phase's search with PET-MAD, and its r²SCAN+rVV10 relaxations in our DFT code, 5 runs (94 atoms): 1,578 to 6,346 s each on 8 vCPUs (AMD EPYC).", "tighter r²SCAN+rVV10 relaxations of the phases in our DFT code, 6 runs (94 atoms): 42 to 99 s each on 8 vCPUs (AMD EPYC 9755, Intel Xeon).", "one phase's r²SCAN+rVV10 relaxations in our DFT code as a clamped film, with starts and steps from PET-MAD, 5 runs (94 atoms): 119 to 619 s each on 8 vCPUs (AMD EPYC, AMD EPYC 9755).", "r²SCAN+rVV10 single points in our DFT code, with a search for lower electronic states and Bader charges (94 atoms): 1,527 s on 8 vCPUs (AMD EPYC 9755).", "the phases, bands and saddle relaxed again in r²SCAN, in our DFT code, with steps from PET-MAD (94 atoms): 900 s on 8 vCPUs (AMD EPYC 9755).", "tighter r²SCAN relaxations of the phases in our DFT code (94 atoms): 247 s on 8 vCPUs (AMD EPYC 9755).", "r²SCAN single points in our DFT code, with a search for lower electronic states (94 atoms): 479 s on 8 vCPUs (AMD EPYC 9755).", "the phases, bands and saddle relaxed again in PBEsol, in our DFT code, with steps from PET-MAD (94 atoms): 496 s on 8 vCPUs (AMD EPYC 9755).", "tighter PBEsol relaxations of the phases in our DFT code (94 atoms): 222 s on 8 vCPUs (AMD EPYC 9755).", "PBEsol single points in our DFT code, with a search for lower electronic states (94 atoms): 155 s on 8 vCPUs (AMD EPYC 9755).", "the phases, bands and saddle relaxed again in LDA, in our DFT code, with steps from PET-MAD (94 atoms): 716 s on 8 vCPUs (AMD EPYC 9755).", "tighter LDA relaxations of the phases in our DFT code (94 atoms): 192 s on 8 vCPUs (AMD EPYC 9755).", "LDA single points in our DFT code, with a search for lower electronic states (94 atoms): 121 s on 8 vCPUs (AMD EPYC 9755).", "HSE06 single points in our DFT code, with a search for lower electronic states (94 atoms): 51 s on one H100."]}